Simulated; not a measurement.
{"formula": "LiCr2(PO4)3", "space_group": "Cc", "property": "relaxed structure and formation energy", "method": {"name": "r²SCAN+U (U = 1 eV on Cr)", "program": "dft", "known_error": "On oxides and halides with a U in our tests, it missed measured formation enthalpies by 0.03 eV per atom and volumes by 1% on average. Its competing phases and elements may have used any of our builds. Put on one zero, their energies agreed within 0.13 meV per atom in nine of ten, but about one magnetic run in fifty ended in another state."}, "notes": ["The hull is built from a list of measured and predicted phases of these elements, in the same method. Most of those were relaxed by a learned potential and then loosely by DFT, which in a few left the potential's cell as it was.", "The energies of the metals with a U, and of O₂, F₂ and Cl₂, each have a shift that is fitted to measured formation enthalpies.", "A label such as Cr1 counts that element's sites, in the structure's order.", "The formation energy is relative to bcc Li, Cr's fitted energy, black P (measured enthalpies usually start from red P or else from white P, which lies higher) and O₂'s fitted energy.", "r²SCAN+U can choose the wrong magnetic order, or give one to a crystal that really has none."], "caution": "Some of these results are doubtful; see the notes after them.", "values": {"formation_energy_eV_per_atom": -2.333, "energy_above_hull_meV_per_atom": 41, "band_gap_eV": 0.22, "gap_is_direct": false, "least_direct_gap_eV": 0.26, "density_g_per_cm3": 3.15, "volume_Å3_per_atom": 11.61, "magnetic_order": "ferromagnetic", "kind_of_order_is_decided_in_this_method": true, "net_moment_μB_per_formula_unit": 4.0, "dimensions_of_bonding": 3, "is_polar": true, "nearest_neighbours_Å": {"P–O": 1.51, "Cr–O": 1.85, "Li–O": 2.09}, "neighbours": {"Li": "6 O at 2.09 to 2.30 Å", "Cr1 and Cr2": "6 O at 1.85 to 1.96 Å [CrO₆ octahedron, angles 83 to 96°]", "P1, P2 and P3": "4 O at 1.51 to 1.55 Å", "O1, O2, O4, O9, O11 and O12": "1 P at 1.53 to 1.55 Å, 1 Cr at 1.87 to 1.96 Å and 1 Li at 2.09 to 2.30 Å", "O3, O5, O6, O7, O8 and O10": "1 P at 1.51 to 1.53 Å and 1 Cr at 1.85 to 1.90 Å (P–O–Cr 154 to 157°)"}, "shortest_distances_of_other_pairs_Å": {"Li–Cr": 2.85}, "lowest_mixture_of_other_formulas": [{"formula": "LiCrP2O7", "space_group": "P2_1", "share_of_atoms": 0.611, "formation_energy_eV_per_atom": -2.537, "structure_is_from": "the Materials Project"}, {"formula": "CrPO4", "space_group": "Imma", "share_of_atoms": 0.333, "formation_energy_eV_per_atom": -2.47, "structure_is_from": "the Materials Project"}, {"formula": "O2", "share_of_atoms": 0.056}], "energy_above_that_mixture_meV_per_atom": 41}, "structure": {"cell": {"a": 14.564, "b": 8.421, "c": 8.364, "beta": 125.46}, "sites": [["Li", "4a", -0.0057, 0.2392, 0.0026], ["Cr", "4a", 0.1277, 0.2502, 0.4211], ["Cr", "4a", 0.3492, 0.2503, 0.0846], ["P", "4a", 0.0947, 0.3949, 0.7543], ["P", "4a", 0.2377, 0.0385, 0.2487], ["P", "4a", 0.3841, 0.3942, 0.7555], ["O", "4a", 0.0036, 0.3205, 0.7686], ["O", "4a", 0.0816, 0.4231, 0.2447], ["O", "4a", 0.0833, 0.3473, 0.5688], ["O", "4a", 0.1483, 0.1452, 0.2346], ["O", "4a", 0.1739, 0.0609, 0.56], ["O", "4a", 0.2075, 0.3441, 0.9398], ["O", "4a", 0.2733, 0.3383, 0.5714], ["O", "4a", 0.3039, 0.0614, 0.9327], ["O", "4a", 0.3256, 0.1479, 0.2566], ["O", "4a", 0.3965, 0.3476, 0.9445], ["O", "4a", 0.3996, 0.4254, 0.2696], ["O", "4a", 0.4763, 0.3196, 0.7431]], "relaxed_in": "r²SCAN+U (U = 1 eV on Cr)", "before_relaxation": {"source": "a calculated one from the Materials Project", "space_group": "Cc", "cell": {"a": 14.781, "b": 8.537, "c": 8.516, "beta": 124.98}, "sites": [["Li", "4a", 0, 0.2308, 0], ["Cr", "4a", 0.1297, 0.2519, 0.425], ["Cr", "4a", 0.3472, 0.2498, 0.081], ["P", "4a", 0.095, 0.394, 0.7568], ["P", "4a", 0.2376, 0.038, 0.2487], ["P", "4a", 0.3841, 0.3936, 0.7542], ["O", "4a", 0.0027, 0.3203, 0.7661], ["O", "4a", 0.0822, 0.4244, 0.2491], ["O", "4a", 0.0864, 0.3494, 0.5749], ["O", "4a", 0.1495, 0.1453, 0.2366], ["O", "4a", 0.1742, 0.06, 0.5628], ["O", "4a", 0.2045, 0.3431, 0.9412], ["O", "4a", 0.2763, 0.3373, 0.5709], ["O", "4a", 0.3032, 0.0601, 0.9308], ["O", "4a", 0.3245, 0.1467, 0.2547], ["O", "4a", 0.3936, 0.3491, 0.9395], ["O", "4a", 0.3986, 0.4263, 0.2664], ["O", "4a", 0.4777, 0.3198, 0.7479]]}}, "notes_on_the_results": {"notes": ["DFT reaches this structure both by itself and after a learned potential has taken the relaxation's first steps. No distortion of lower symmetry was looked for, except any that an order of spins or orbitals brings, so the crystal may be unstable against one.", "Through its 6 O, Li shares faces with 2 Cr, and corners with 6 P. Through its 6 O, each Cr shares a face with 1 Li, and corners with 6 P. Through its 4 O, each P shares corners with 2 Li and 4 Cr.", "No other structure of this formula was found to lie lower.", "Occupations of the d shells' natural orbitals, out of 1 for each spin, with U = 1 eV on Cr: Cr1, majority 0.97, 0.95, 0.48, 0.36, 0.33 and minority 0.30, 0.28, 0.18, 0.14, 0.12; Cr2, majority 0.97, 0.94, 0.49, 0.36, 0.33 and minority 0.30, 0.28, 0.18, 0.14, 0.12.", "The electrons with a U may settle in several states, and this is the lowest that a search found in this cell.", "The band gap is indirect, from a point near k = (1, 0.22, 0) to the zone-boundary point k = (0.5, 0.5, −0.5). Both edges of the gap belong to the majority spin. The least direct gap within one spin lies at a point near k = (0, 0.64, 0). Here k is in the reciprocal axes of the conventional cell.", "In our tests on oxides of tetravalent or pentavalent Cr, so narrow a gap in r²SCAN with a U was typically a quarter of HSE06's. So it may be several times too narrow, though the only one that we could set against measurement was too wide."]}, "run_times": {"relaxation_and_ground_state": ["The learned potential PET-OMat, first guess at the structure, which DFT may not use (36 atoms): 11 s on 4 vCPUs (Intel Xeon).", "r²SCAN+U single point, 40 runs (spin-polarised): from 10 s (36 atoms, 16 k-points, light settings) to 6.7 min (72 atoms, 64 k-points) on 16 vCPUs (Intel Xeon), summing to 32 min.", "r²SCAN+U single point (36 atoms, 3×3×3 k-mesh, light settings): 37 s on 4 vCPUs (Intel Xeon).", "r²SCAN+U search for the lowest filling of the orbitals, 3 runs (36 atoms, 6 k-points, spin-polarised, light settings): 63 s to 7.1 min each on 4 vCPUs (Intel Xeon), summing to 14 min.", "r²SCAN+U relaxation, 7 runs (spin-polarised): from 2.4 min (36 atoms, 48 k-points, 8 steps) to 12 min (72 atoms, 24 k-points, 15 steps) on 16 vCPUs (Intel Xeon), summing to 44 min.", "r²SCAN+U single point with band energies, 2 runs (36 atoms, 128 k-points, spin-polarised): 2.4 min (bands at 117 k-points) and 2.5 min (bands at 40 k-points) on 16 vCPUs (Intel Xeon).", "Together these used 23 vCPU-hours."]}}